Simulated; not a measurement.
{"formula": "NbNiAs", "space_group": "Pnma", "property": "phonon-limited electrical resistivity", "method": {"name": "Harmonic phonons and their coupling to the electrons by linear response in r²SCAN, without spin–orbit coupling, and then the Boltzmann equation, whose result our own script scales to the converged plasma energy", "program": "dft", "known_error": "In our tests it gave 0.35 to 1.6 times the measured resistivities of 37 compounds, and typically 0.85 times."}, "notes": ["The mesh of phonons stands for a supercell 11 Å wide. The electrons' smearing of 0.4 eV, with which the phonons were calculated, can hide a weak charge-density wave. For the sums over the Fermi surface, the phonons and their coupling were interpolated onto a much denser mesh.", "The resistivity that is given without an axis is the inverse of the conductivity's mean over directions, the mean free path is a mean too, and the plasma energy a root mean square.", "In our tests on 20 superconductors, λ in r²SCAN was typically 1.5 times the value inferred from experiment."], "caution": "Some of these results are doubtful; see the notes after them.", "values": {"resistivity_300K_microohm_cm": 32, "resistivity_by_axis_300K_microohm_cm": {"a": 30, "b": 38, "c": 29}, "resistivity_rise_300K_percent_per_K": 0.36, "resistivity_77K_microohm_cm": 4.8, "resistivity_of_8nm_wire_along_best_of_three_axes_300K_microohm_cm": 72, "current_weighted_mean_free_path_300K_nm": 16, "drude_lifetime_300K_fs": 37, "electronic_thermal_conductivity_by_wiedemann_franz_300K_W_per_m_K": 23, "plasma_energy_eV": 2.1, "plasma_energy_by_axis_eV": {"a": 2.1, "b": 1.9, "c": 2.1}, "root_mean_square_fermi_speed_1e6_m_per_s": 0.43, "states_of_both_spins_at_fermi_level_per_eV_per_atom": 0.12, "electron_phonon_coupling_lambda": 0.11, "transport_electron_phonon_coupling": 0.11, "phonon_energy_below_which_half_of_the_transport_coupling_lies_meV": 18, "phonon_energy_below_which_half_of_the_resistivity_at_77K_lies_meV": 15}, "structure": {"cell": {"a": 6.315, "b": 3.699, "c": 7.259}, "sites": [["Nb", "4c", 0.0166, 0.25, 0.1636], ["Ni", "4c", 0.1613, 0.25, 0.5749], ["As", "4c", 0.2902, 0.25, 0.8813]], "relaxed_in": "r²SCAN", "starting_structure": "a calculated one from the Materials Project"}, "ground_state": {"method": "r²SCAN", "program": "dft", "energy_above_hull_meV_per_atom": 0, "magnetic_order": "none"}, "notes_on_the_results": {"notes": ["The ground state is a semimetal, whose bands overlap by under 0.5 eV, so the values depend strongly on where the functional puts the bands' edges. Two such crystals that we compared with measurements got only about a third of their measured resistivities.", "The density of states is averaged over much less than 0.1 eV, and a mean over that range differs from it.", "In μΩ cm, the resistivity is 1207 times the transport coupling, λ_tr, over the square of the plasma energy in eV, times 0.95 for how fully 300 K excites the phonons, and times 1.02 for the rest: the current favours the states that scatter least, and the bands change within kT of the Fermi level. The rise with temperature and the value at 77 K are by Ziman's formula, which at 77 K lay 10 to 80% above the full Boltzmann equation in our tests.", "The wire is a square one along c, the best of three directions at right angles, whose walls scatter every electron diffusely. Wires in other directions may differ: in our two tests on cubic metals, they gave up to 7% more in NiAl, and about twice as much in ReO₃.", "The mean free path isn't scaled to the converged plasma energy, and its convergence with the mesh for the Fermi surface wasn't checked. With an eighth of the points on the mesh for the Fermi surface, the resistivity comes out 1% lower, and the wire's differs by under 1%. The full mesh's density of states is within 3% of the converged one. The phonons' own mesh wasn't refined. At q = (0, 0, 0.5), q = (0, 0.5, 0), q = (0, 0.5, 0.5), q = (0.5, 0, 0.5), q = (0.5, 0.5, 0) and q = (0.5, 0.5, 0.5) in the reciprocal axes of the cell that is given, where a distortion would double the primitive cell, the phonons are merely interpolated, so an instability there could be missed."]}, "run_times": {"this_property": ["r²SCAN single point, 2 runs (12 atoms): 11 s (48 k-points) and 38 s (500 k-points) on 4 vCPUs (AMD EPYC).", "r²SCAN relaxation (12 atoms, 108 k-points, 4 steps): 20 s on 4 vCPUs (AMD EPYC).", "r²SCAN relaxation (12 atoms, 224 k-points, 4 steps): 9 s on 16 vCPUs (AMD EPYC).", "r²SCAN DFPT electron–phonon coupling with its ground state, Boltzmann resistivity and Eliashberg equations (12 atoms, 324 k-points, 12-point q-mesh, 6,144-point fine k- and q-mesh): 47 min on 60 vCPUs (Intel Xeon).", "Together these used 47 vCPU-hours."]}}